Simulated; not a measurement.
{"formula": "LaCuSb2", "space_group": "P4/nmm", "property": "surface energy and work function", "of": {"face": "(1 0 0)", "termination": "LaCuSb2, with LaCuSb2 at 2.18 Å beneath it as cut"}, "method": {"name": "r²SCAN+rVV10 on a slab", "program": "dft", "known_error": "In our r²SCAN tests, work functions were 0.2 eV too low on average and up to 0.7 (37 faces of 16 crystals), and five elements' mean surface energies within 21% of measurement; compounds' are untested."}, "notes": ["The surface stress is rough: in our test on one face of a metal, it went from 0.8 to 1.9 N/m with the mesh and the thickness.", "The slab is bare and stoichiometric. A learned potential (PET-OMat) chose its cut and starting positions, from which r²SCAN+rVV10 relaxed it. A reconstruction may have been missed, and no other thickness was tried.", "The values leave out spin–orbit coupling."], "values": {"surface_energy_J_per_m2": 1.05, "work_function_eV": 3.81, "tensile_surface_stress_averaged_over_directions_N_per_m": 0.5, "outer_atoms_move_out_from_slab_middle_A": {"La": -0.15, "Cu": -0.49, "Sb": {"least": 0.0, "greatest": 0.24}}}, "structure": {"origin_choice": 2, "cell": {"a": 4.361, "c": 10.405}, "sites": [["La", "2c", 0.25, 0.25, 0.2496], ["Cu", "2a", 0.75, 0.25, 0], ["Sb", "2b", 0.75, 0.25, 0.5], ["Sb", "2c", 0.25, 0.25, 0.8554]], "relaxed_in": "r²SCAN+rVV10", "starting_structure": "a calculated one from the Materials Project", "slab": {"atoms": 24, "thickness_A": 13.1, "surface_cell": {"a": 4.36, "b": 10.41, "gamma": 90.0}}}, "ground_state": {"method": "r²SCAN+rVV10", "program": "dft", "energy_above_hull_meV_per_atom": 0, "magnetic_order": "none"}, "notes_on_the_results": {"notes": ["The cut breaks 13.2 La–Sb (3.27 to 3.40 Å), 4.4 Cu–Cu (3.08 Å), 4.4 Cu–Sb (2.65 Å), 4.4 La–Cu (3.39 Å) and 4.4 Sb–Sb (3.08 Å) bonds per nm², for the two new faces together."]}, "run_times": {"this_property": ["The learned potential PET-OMat, first guess at the structure, which DFT may not use (8 atoms): 12 s on 4 vCPUs (AMD EPYC).", "The learned potential PET-OMat, screening and relaxations of candidate slabs, 3 runs (at most 112 atoms): from 20 s (1 face) to 2.7 min (12 faces) on 16 vCPUs, summing to 3.4 min.", "r²SCAN+rVV10 relaxation in a fixed cell, 4 runs (cell with vacuum): from 20 s (8 atoms, 81 k-points, 4 steps) to 63 s (24 atoms, 36 k-points, 7 steps) on 16 vCPUs (AMD EPYC), summing to 2.8 min.", "r²SCAN+rVV10 single point, 7 runs: from 11 s (8 atoms, 1,183 k-points) to 50 s (24 atoms, 65 k-points, cell with vacuum) on 16 vCPUs (AMD EPYC), summing to 3.4 min.", "r²SCAN+rVV10 single point (8 atoms, 169 k-points, cell with vacuum): 24 s on 4 vCPUs (AMD EPYC).", "r²SCAN+rVV10 single point with band energies (16 atoms, 91 k-points, bands at 26 k-points, cell with vacuum): 42 s on 16 vCPUs (AMD EPYC).", "Together these used 2.8 vCPU-hours.", "These runs were for 4 cuts of its faces together."]}}